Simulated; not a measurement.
{"formula": "C16H26Co2O4P2", "space_group": "P-1", "property": "Bader charges", "method": {"name": "r²SCAN+rVV10, with Bader's analysis of the density", "program": "our DFT code", "known_error": "In our tests on over 100 crystals, our DFT code's and VASP's mean charges of an element differed by 0.01 e in the median, and by about 0.3 e at most, in perchlorates, where our DFT code's match a calculation with all the electrons."}, "notes": ["Sites are numbered by element in the order of the structure's list, and are given only where an element's atoms differ by 0.05 e or more.", "A Bader charge is not an oxidation state: in a salt it's usually smaller, and in an alloy it also counts how the atoms share the space.", "Our own script averages the atoms' charges, and gives any maximum of the density on a bond between two like atoms of a non-metal or metalloid to those atoms.", "The remaining notes are on the crystal's structure and ground state.", "In a crystal of molecules, the gap in r²SCAN+rVV10 was typically 35 to 45% narrower than by G₀W₀ in our tests."], "structure": {"cell": {"a": 6.708, "b": 8.486, "c": 8.972, "alpha": 87.51, "beta": 75.56, "gamma": 84.92}, "sites": [["Co", "2i", 0.2123, 0.1389, 0.1812], ["H", "2i", 0.0145, 0.4904, 0.3574], ["H", "2i", 0.1523, 0.8445, 0.1512], ["H", "2i", 0.1777, 0.5569, 0.1854], ["H", "2i", 0.1739, 0.9382, 0.9619], ["H", "2i", 0.189, 0.2536, 0.5552], ["H", "2i", 0.2316, 0.5948, 0.3647], ["H", "2i", 0.2974, 0.7198, 0.8031], ["H", "2i", 0.3774, 0.9003, 0.3084], ["H", "2i", 0.3763, 0.5209, 0.7487], ["H", "2i", 0.3987, 0.375, 0.5326], ["H", "2i", 0.4054, 0.5889, 0.9254], ["H", "2i", 0.4067, 0.9769, 0.7624], ["H", "2i", 0.4454, 0.1708, 0.4883], ["C", "2i", 0.0073, 0.8882, 0.6712], ["C", "2i", 0.1641, 0.2585, 0.0304], ["C", "2i", 0.1747, 0.5091, 0.3007], ["C", "2i", 0.223, 0.9325, 0.0683], ["C", "2i", 0.3419, 0.2765, 0.4848], ["C", "2i", 0.4132, 0.6219, 0.8054], ["C", "2i", 0.4246, 0.9735, 0.0696], ["C", "2i", 0.4527, 0.9816, 0.2202], ["P", "2i", 0.3295, 0.3206, 0.287], ["O", "2i", 0.1264, 0.3339, 0.9289], ["O", "2i", 0.1633, 0.8956, 0.5803]], "relaxed_in": "r²SCAN+rVV10", "starting_structure": "a measured one from the Crystallography Open Database"}, "values": {"mean_charges_e": {"Co": 0.56, "H": 0.05, "C": -0.08, "P": 1.92, "O": -1.24}, "charges_of_unlike_sites_e": {"H1": 0.04, "H2": 0.04, "H3": 0.06, "H4": 0.04, "H5": 0.05, "H6": 0.03, "H7": 0.06, "H8": 0.06, "H9": 0.05, "H10": 0.02, "H11": 0.04, "H12": 0.04, "H13": 0.08, "C1": 0.9, "C2": 0.92, "C3": -0.67, "C4": -0.17, "C5": -0.67, "C6": -0.67, "C7": -0.08, "C8": -0.18}, "mean_basin_volumes_Å3": {"Co": 10.5, "H": 6.9, "C": 11.2, "P": 9.6, "O": 20.4}}, "ground_state": {"method": "r²SCAN+rVV10", "program": "our DFT code", "energy_above_hull_meV_per_atom": 198, "magnetic_order": "none"}, "notes_on_the_results": {"notes": ["The basins leave out 2% of the cell, where the density is under 0.001 electrons per bohr³.", "The remaining notes are on the crystal's structure and ground state.", "Its volume ends 5% smaller than in the measured structure from which it began. The calculation leaves out thermal and zero-point expansion."]}, "run_times": {"this_property": ["Our DFT code, r²SCAN+rVV10 single point with Bader charges (50 atoms, 90 k-points): 46 s on 16 vCPUs (AMD EPYC)."]}}